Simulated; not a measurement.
{"material": "amorphous Sm₀.₈Sc₀.₂O₁.₅ on 4H-SiC", "family": "amorphous insulators on GaN and silicon carbide", "design": {"channel": "4H-SiC", "host": "Sm", "guest": "Sc", "share": 0.2, "nitrogen": 0}, "what": "one periodic stack of partly crystallised Sm₀.₈Sc₀.₂O₁.₅ and 4H-SiC(0001), with two interfaces", "formula": "Sc7Sm29C120H24O66Si120", "method": "Quenched from the melt with the learned potential PET-MAD, and partly relaxed in r²SCAN (our DFT code) with the channel's inner planes held. The barriers use this stack's line-up, HSE06 edges for the channel, and dielectric-dependent PBE0 edges for the vibrating glass. The channel is two mirrored halves, whose backs are capped with hydrogen and face each other across a gap.", "check_against_measurements": {"summary": "Barriers for holes were compared with 18 photoemission values from three groups, mostly of simple oxides on GaN. A change of insulator within one group's values was 0.63 eV off, against 1.03 eV for predicting no change, but among the metal oxides alone it was hardly better than predicting no change. Barriers for electrons failed the same check (1.6 eV off, no better than no change), and oxynitrides, the interface's own dipole and the other properties are unchecked.", "properties": {"barrier for holes": {"bar": "missed, with an error in a change of 0.63 eV, where 0.5 was allowed and predicting no change gives 1.03", "least_change_taken_as_resolved": "0.65 eV"}}, "failed": {"barrier for electrons": "an error in a change of 1.63 eV, against a bar of 0.50 and 1.60 for predicting no change"}}, "known_limit": "Against 12 measured cases on GaN and SiC, ten of this method's conduction edges were within about 0.8 eV, as often high as low. MgO's was about 3 eV too low, and that of an oxide of Al and Ti 1.5 eV too high. So a change in the barrier for electrons between insulators was no better than predicting none. Where our DFT code holds a lanthanide's 4f shell in the core, it uses pslibrary's PAW files with an added f projector. That projector was set by agreement with VASP, so a repeat in VASP isn't wholly independent.", "caveats": ["The learned potential treated Sm as Y. DFT has Sm with its 4f shell in the core, so the edges leave out any 4f levels.", "By our own rule, a cell is partly crystallised if its cations' strongest Bragg peak is over half a perfect crystal's. Glassy ones have 0.15 to 0.4 of it, and some lie between.", "The hybrid's gaps of these glasses can miss those of real films by about 2 eV either way. Silica's is 9.9 eV against a measured 8.9 (Afanas'ev and Stesmans, 2000), and MgO's barriers on GaN are 2.3 eV for holes and 0.1 for electrons, against a measured 1.2 and 2.8 (Supardan and colleagues, 2019)."], "caution": "Some of these results are doubtful; see the notes after them.", "quench_ps": 13.8, "partly_crystallised": true, "strongest_bragg_peak_of_the_cations": 0.69, "barriers_ev": {"electrons": 0.148, "holes": 2.178}, "r2scan_gap_at_one_k_point_ev": 1.713, "largest_force_left_ev_angstrom": 0.083, "structure_from_learned_potential": {"lattice_angstrom": [[9.228, 5.328, 0.0], [-9.228, 5.328, 0.0], [0.0, 0.0, 44.786]], "sites_fractional": [["Si", 0.005, 0.5002, 0.6127], ["Si", 0.1645, 0.8333, 0.6128], ["Si", 0.0016, 0.0003, 0.6134], ["Si", 0.1668, 0.3316, 0.6117], ["Si", 0.3355, 0.6698, 0.6112], ["Si", 0.3366, 0.1671, 0.6152], ["Si", 0.4995, 0.5034, 0.613], ["Si", 0.6688, 0.8334, 0.6115], ["Si", 0.502, 0.9998, 0.6118], ["Si", 0.6712, 0.3358, 0.6117], ["Si", 0.8326, 0.6656, 0.6105], ["Si", 0.8308, 0.163, 0.6132], ["C", 0.168, 0.6687, 0.5981], ["C", 0.3336, 0.0001, 0.5991], ["C", 0.1695, 0.1657, 0.5991], ["C", 0.3325, 0.5003, 0.5981], ["C", 0.5026, 0.8344, 0.5974], ["C", 0.5011, 0.3352, 0.5995], ["C", 0.6658, 0.6661, 0.5974], ["C", 0.8357, 0.0003, 0.5983], ["C", 0.6677, 0.1669, 0.5981], ["C", 0.8376, 0.5008, 0.5976], ["C", 0.0001, 0.8344, 0.5982], ["C", 0.9989, 0.3303, 0.5986], ["Si", 0.1667, 0.6672, 0.5559], ["Si", 0.3332, 0.0002, 0.5564], ["Si", 0.1674, 0.1662, 0.5564], ["Si", 0.3332, 0.4999, 0.5558], ["Si", 0.5004, 0.8336, 0.5555], ["Si", 0.4997, 0.3335, 0.5565], ["Si", 0.6661, 0.6663, 0.5555], ["Si", 0.8341, 0.0003, 0.556], ["Si", 0.667, 0.1667, 0.5559], ["Si", 0.8342, 0.5, 0.5557], ["Si", 0.0002, 0.8339, 0.5559], ["Si", 0.9993, 0.3325, 0.5561], ["C", 0.1667, 0.5, 0.5417], ["C", 0.3333, 0.8333, 0.5417], ["C", 0.1667, 1.0, 0.5417], ["C", 0.3333, 0.3333, 0.5417], ["C", 0.5, 0.6667, 0.5417], ["C", 0.5, 0.1667, 0.5417], ["C", 0.6667, 0.5, 0.5417], ["C", 0.8333, 0.8333, 0.5417], ["C", 0.6667, 1.0, 0.5417], ["C", 0.8333, 0.3333, 0.5417], ["C", 0.0, 0.6667, 0.5417], ["C", 0.0, 0.1667, 0.5417], ["Si", 0.1667, 0.5, 0.4994], ["Si", 0.3333, 0.8333, 0.4994], ["Si", 0.1667, 1.0, 0.4994], ["Si", 0.3333, 0.3333, 0.4994], ["Si", 0.5, 0.6667, 0.4994], ["Si", 0.5, 0.1667, 0.4994], ["Si", 0.6667, 0.5, 0.4994], ["Si", 0.8333, 0.8333, 0.4994], ["Si", 0.6667, 1.0, 0.4994], ["Si", 0.8333, 0.3333, 0.4994], ["Si", 0.0, 0.6667, 0.4994], ["Si", 0.0, 0.1667, 0.4994], ["C", 0.1667, 0.6667, 0.4854], ["C", 0.3333, 0.0, 0.4854], ["C", 0.1667, 0.1667, 0.4854], ["C", 0.3333, 0.5, 0.4854], ["C", 0.5, 0.8333, 0.4854], ["C", 0.5, 0.3333, 0.4854], ["C", 0.6667, 0.6667, 0.4854], ["C", 0.8333, 0.0, 0.4854], ["C", 0.6667, 0.1667, 0.4854], ["C", 0.8333, 0.5, 0.4854], ["C", 0.0, 0.8333, 0.4854], ["C", 0.0, 0.3333, 0.4854], ["Si", 0.1667, 0.6667, 0.4432], ["Si", 0.3333, 0.0, 0.4432], ["Si", 0.1667, 0.1667, 0.4432], ["Si", 0.3333, 0.5, 0.4432], ["Si", 0.5, 0.8333, 0.4432], ["Si", 0.5, 0.3333, 0.4432], ["Si", 0.6667, 0.6667, 0.4432], ["Si", 0.8333, 0.0, 0.4432], ["Si", 0.6667, 0.1667, 0.4432], ["Si", 0.8333, 0.5, 0.4432], ["Si", 0.0, 0.8333, 0.4432], ["Si", 0.0, 0.3333, 0.4432], ["C", 1.0, 0.5, 0.4293], ["C", 0.1667, 0.8333, 0.4293], ["C", 0.0, 0.0, 0.4293], ["C", 0.1667, 0.3333, 0.4293], ["C", 0.3333, 0.6667, 0.4293], ["C", 0.3333, 0.1667, 0.4293], ["C", 0.5, 0.5, 0.4293], ["C", 0.6667, 0.8333, 0.4293], ["C", 0.5, 1.0, 0.4293], ["C", 0.6667, 0.3333, 0.4293], ["C", 0.8333, 0.6667, 0.4293], ["C", 0.8333, 0.1667, 0.4293], ["Si", 1.0, 0.5, 0.387], ["Si", 0.1667, 0.8333, 0.387], ["Si", 0.0, 0.0, 0.387], ["Si", 0.1667, 0.3333, 0.387], ["Si", 0.3333, 0.6667, 0.387], ["Si", 0.3333, 0.1667, 0.387], ["Si", 0.5, 0.5, 0.387], ["Si", 0.6667, 0.8333, 0.387], ["Si", 0.5, 1.0, 0.387], ["Si", 0.6667, 0.3333, 0.387], ["Si", 0.8333, 0.6667, 0.387], ["Si", 0.8333, 0.1667, 0.387], ["C", 0.1667, 0.6667, 0.3729], ["C", 0.3333, 0.0, 0.3729], ["C", 0.1667, 0.1667, 0.3729], ["C", 0.3333, 0.5, 0.3729], ["C", 0.5, 0.8333, 0.3729], ["C", 0.5, 0.3333, 0.3729], ["C", 0.6667, 0.6667, 0.3729], ["C", 0.8333, 0.0, 0.3729], ["C", 0.6667, 0.1667, 0.3729], ["C", 0.8333, 0.5, 0.3729], ["C", 0.0, 0.8333, 0.3729], ["C", 0.0, 0.3333, 0.3729], ["H", 0.1667, 0.6667, 0.349], ["H", 0.3333, 0.0, 0.349], ["H", 0.1667, 0.1667, 0.349], ["H", 0.3333, 0.5, 0.349], ["H", 0.5, 0.8333, 0.349], ["H", 0.5, 0.3333, 0.349], ["H", 0.6667, 0.6667, 0.349], ["H", 0.8333, 0.0, 0.349], ["H", 0.6667, 0.1667, 0.349], ["H", 0.8333, 0.5, 0.349], ["H", 0.0, 0.8333, 0.349], ["H", 0.0, 0.3333, 0.349], ["Si", 0.0054, 0.5045, 0.9975], ["Si", 0.165, 0.8331, 0.0014], ["Si", 0.999, 0.0091, 0.0003], ["Si", 0.1709, 0.34, 0.9995], ["Si", 0.3411, 0.6718, 0.9992], ["Si", 0.3276, 0.1649, 0.9987], ["Si", 0.5014, 0.499, 0.9985], ["Si", 0.6709, 0.8355, 1.0], ["Si", 0.4969, 0.0033, 0.0002], ["Si", 0.6668, 0.3331, 0.9979], ["Si", 0.8338, 0.6689, 0.0087], ["Si", 0.828, 0.1646, 0.9996], ["C", 0.169, 0.6673, 0.0137], ["C", 0.33, 0.0004, 0.0144], ["C", 0.1669, 0.1707, 0.0143], ["C", 0.3381, 0.5041, 0.0137], ["C", 0.5047, 0.8385, 0.0138], ["C", 0.4995, 0.3316, 0.0126], ["C", 0.6661, 0.667, 0.0146], ["C", 0.8324, 0.0022, 0.0148], ["C", 0.6655, 0.1692, 0.0139], ["C", 0.8355, 0.5011, 0.0126], ["C", 0.9995, 0.8386, 0.0144], ["C", 0.9982, 0.3349, 0.0126], ["Si", 0.1676, 0.6662, 0.0559], ["Si", 0.3332, 0.0003, 0.0563], ["Si", 0.1671, 0.168, 0.0561], ["Si", 0.3341, 0.5004, 0.0558], ["Si", 0.5008, 0.8345, 0.0559], ["Si", 0.4992, 0.3322, 0.0553], ["Si", 0.6655, 0.6666, 0.0572], ["Si", 0.8331, 0.0011, 0.0564], ["Si", 0.6662, 0.1669, 0.056], ["Si", 0.8336, 0.4988, 0.0565], ["Si", 0.0006, 0.8352, 0.0573], ["Si", 0.9999, 0.3338, 0.0554], ["C", 0.1667, 0.5, 0.0702], ["C", 0.3333, 0.8333, 0.0702], ["C", 0.1667, 1.0, 0.0702], ["C", 0.3333, 0.3333, 0.0702], ["C", 0.5, 0.6667, 0.0702], ["C", 0.5, 0.1667, 0.0702], ["C", 0.6667, 0.5, 0.0702], ["C", 0.8333, 0.8333, 0.0702], ["C", 0.6667, 1.0, 0.0702], ["C", 0.8333, 0.3333, 0.0702], ["C", 0.0, 0.6667, 0.0702], ["C", 0.0, 0.1667, 0.0702], ["Si", 0.1667, 0.5, 0.1124], ["Si", 0.3333, 0.8333, 0.1124], ["Si", 0.1667, 1.0, 0.1124], ["Si", 0.3333, 0.3333, 0.1124], ["Si", 0.5, 0.6667, 0.1124], ["Si", 0.5, 0.1667, 0.1124], ["Si", 0.6667, 0.5, 0.1124], ["Si", 0.8333, 0.8333, 0.1124], ["Si", 0.6667, 1.0, 0.1124], ["Si", 0.8333, 0.3333, 0.1124], ["Si", 0.0, 0.6667, 0.1124], ["Si", 0.0, 0.1667, 0.1124], ["C", 0.1667, 0.6667, 0.1265], ["C", 0.3333, 0.0, 0.1265], ["C", 0.1667, 0.1667, 0.1265], ["C", 0.3333, 0.5, 0.1265], ["C", 0.5, 0.8333, 0.1265], ["C", 0.5, 0.3333, 0.1265], ["C", 0.6667, 0.6667, 0.1265], ["C", 0.8333, 0.0, 0.1265], ["C", 0.6667, 0.1667, 0.1265], ["C", 0.8333, 0.5, 0.1265], ["C", 0.0, 0.8333, 0.1265], ["C", 0.0, 0.3333, 0.1265], ["Si", 0.1667, 0.6667, 0.1687], ["Si", 0.3333, 0.0, 0.1687], ["Si", 0.1667, 0.1667, 0.1687], ["Si", 0.3333, 0.5, 0.1687], ["Si", 0.5, 0.8333, 0.1687], ["Si", 0.5, 0.3333, 0.1687], ["Si", 0.6667, 0.6667, 0.1687], ["Si", 0.8333, 0.0, 0.1687], ["Si", 0.6667, 0.1667, 0.1687], ["Si", 0.8333, 0.5, 0.1687], ["Si", 0.0, 0.8333, 0.1687], ["Si", 0.0, 0.3333, 0.1687], ["C", 1.0, 0.5, 0.1826], ["C", 0.1667, 0.8333, 0.1826], ["C", 0.0, 0.0, 0.1826], ["C", 0.1667, 0.3333, 0.1826], ["C", 0.3333, 0.6667, 0.1826], ["C", 0.3333, 0.1667, 0.1826], ["C", 0.5, 0.5, 0.1826], ["C", 0.6667, 0.8333, 0.1826], ["C", 0.5, 1.0, 0.1826], ["C", 0.6667, 0.3333, 0.1826], ["C", 0.8333, 0.6667, 0.1826], ["C", 0.8333, 0.1667, 0.1826], ["Si", 1.0, 0.5, 0.2249], ["Si", 0.1667, 0.8333, 0.2249], ["Si", 0.0, 0.0, 0.2249], ["Si", 0.1667, 0.3333, 0.2249], ["Si", 0.3333, 0.6667, 0.2249], ["Si", 0.3333, 0.1667, 0.2249], ["Si", 0.5, 0.5, 0.2249], ["Si", 0.6667, 0.8333, 0.2249], ["Si", 0.5, 1.0, 0.2249], ["Si", 0.6667, 0.3333, 0.2249], ["Si", 0.8333, 0.6667, 0.2249], ["Si", 0.8333, 0.1667, 0.2249], ["C", 0.1667, 0.6667, 0.239], ["C", 0.3333, 0.0, 0.239], ["C", 0.1667, 0.1667, 0.239], ["C", 0.3333, 0.5, 0.239], ["C", 0.5, 0.8333, 0.239], ["C", 0.5, 0.3333, 0.239], ["C", 0.6667, 0.6667, 0.239], ["C", 0.8333, 0.0, 0.239], ["C", 0.6667, 0.1667, 0.239], ["C", 0.8333, 0.5, 0.239], ["C", 0.0, 0.8333, 0.239], ["C", 0.0, 0.3333, 0.239], ["H", 0.1667, 0.6667, 0.2629], ["H", 0.3333, 0.0, 0.2629], ["H", 0.1667, 0.1667, 0.2629], ["H", 0.3333, 0.5, 0.2629], ["H", 0.5, 0.8333, 0.2629], ["H", 0.5, 0.3333, 0.2629], ["H", 0.6667, 0.6667, 0.2629], ["H", 0.8333, 0.0, 0.2629], ["H", 0.6667, 0.1667, 0.2629], ["H", 0.8333, 0.5, 0.2629], ["H", 0.0, 0.8333, 0.2629], ["H", 0.0, 0.3333, 0.2629], ["Sm", 0.4126, 0.9946, 0.7447], ["O", 0.7579, 0.3342, 0.7094], ["O", 0.2919, 0.9414, 0.9139], ["Sm", 0.5833, 0.793, 0.8584], ["Sm", 0.8583, 0.5128, 0.6768], ["Sm", 0.3244, 0.8331, 0.6786], ["Sm", 0.3768, 0.003, 0.8686], ["O", 0.1569, 0.8343, 0.6499], ["O", 0.4916, 0.0127, 0.9638], ["O", 0.463, 0.8417, 0.7638], ["O", 0.521, 0.694, 0.8132], ["O", 0.6248, 0.7841, 0.7052], ["O", 0.0631, 0.1222, 0.8278], ["O", 0.2233, 0.3787, 0.8575], ["O", 0.2987, 0.2537, 0.7883], ["O", 0.3132, 0.151, 0.9624], ["Sm", 0.5271, 0.2255, 0.6833], ["Sc", 0.1829, 0.1745, 0.8675], ["O", 0.0087, 0.5171, 0.9608], ["O", 0.3551, 0.6882, 0.9634], ["O", 0.9108, 0.3014, 0.9007], ["Sm", 0.4846, 0.206, 0.9298], ["O", 0.3837, 0.2211, 0.8816], ["Sm", 0.0972, 0.9479, 0.8077], ["O", 0.8966, 0.7322, 0.9174], ["Sc", 0.8791, 0.091, 0.8113], ["Sm", 0.0008, 0.1765, 0.6799], ["O", 0.2267, 0.9077, 0.712], ["Sm", 0.3055, 0.5031, 0.6782], ["O", 0.6851, 0.3402, 0.6481], ["Sm", 0.84, 0.8821, 0.7337], ["O", 0.894, 0.7631, 0.7017], ["O", 0.0678, 0.1051, 0.9037], ["O", 0.6391, 0.1953, 0.7687], ["Sm", 0.344, 0.7493, 0.8052], ["O", 0.9316, 0.4849, 0.7577], ["Sm", 0.8278, 0.2322, 0.7418], ["O", 0.3464, 0.1659, 0.6519], ["O", 0.3102, 0.9705, 0.7941], ["Sm", 0.4754, 0.663, 0.7433], ["O", 0.447, 0.2284, 0.7344], ["O", 0.683, 0.8288, 0.9639], ["Sc", 0.7458, 0.1952, 0.864], ["O", 0.679, 0.6531, 0.7552], ["Sm", 0.6005, 0.4129, 0.8623], ["Sm", 0.0727, 0.4585, 0.8659], ["Sc", 0.6611, 0.974, 0.6786], ["O", 0.0138, 0.501, 0.6489], ["O", 0.0078, 0.005, 0.6504], ["Sm", 0.6221, 0.966, 0.935], ["O", 0.8241, 0.6602, 0.6468], ["O", 0.6802, 0.335, 0.9615], ["O", 0.5083, 0.9964, 0.6484], ["O", 0.8325, 0.4667, 0.8627], ["Sm", 0.0974, 0.9498, 0.9311], ["O", 0.1296, 0.5643, 0.8215], ["O", 0.5743, 0.7794, 0.9069], ["O", 0.1436, 0.945, 0.8562], ["O", 0.8204, 0.1434, 0.6502], ["Sm", 0.67, 0.4389, 0.7417], ["O", 0.3978, 0.8246, 0.8515], ["Sm", 0.7185, 0.6826, 0.8033], ["O", 0.3837, 0.454, 0.7188], ["Sm", 0.1799, 0.3622, 0.8069], ["Sm", 0.8551, 0.4638, 0.922], ["O", 0.6467, 0.487, 0.6962], ["O", 0.1424, 0.825, 0.9656], ["Sm", 0.8989, 0.4787, 0.8071], ["Sc", 0.1291, 0.5226, 0.7397], ["O", 0.0728, 0.6185, 0.8972], ["O", 0.9104, 0.2917, 0.8326], ["O", 0.3382, 0.6776, 0.6478], ["Sc", 0.6764, 0.6679, 0.6754], ["Sm", 0.0071, 0.2171, 0.9352], ["O", 0.4954, 0.5212, 0.6497], ["O", 0.5967, 0.108, 0.9006], ["O", 0.2847, 0.6567, 0.711], ["O", 0.9832, 0.2368, 0.7772], ["O", 0.0757, 0.0671, 0.7139], ["Sm", 0.6588, 0.6552, 0.9286], ["O", 0.8125, 0.1446, 0.9629], ["O", 0.8148, 0.0611, 0.7118], ["O", 0.5249, 0.0183, 0.703], ["Sm", 0.9441, 0.7142, 0.8679], ["O", 0.1657, 0.3292, 0.6486], ["O", 0.8793, 0.918, 0.786], ["Sm", 0.4896, 0.2142, 0.7979], ["O", 0.265, 0.5337, 0.771], ["O", 0.9446, 0.7128, 0.8167], ["Sc", 0.0812, 0.9182, 0.6846], ["O", 0.0778, 0.3537, 0.714], ["O", 0.1741, 0.3494, 0.9636], ["Sm", 0.2201, 0.7244, 0.9345], ["O", 0.57, 0.1967, 0.8425], ["O", 0.7072, 0.6607, 0.8583], ["O", 0.6381, 0.4388, 0.9099], ["O", 0.7396, 0.0145, 0.8477], ["O", 0.5251, 0.5107, 0.9631], ["Sm", 0.2535, 0.2531, 0.7396], ["O", 0.6624, 0.4487, 0.8028], ["O", 0.6716, 0.8327, 0.6481], ["O", 0.9975, 0.0208, 0.9642]]}, "structure_after_r2scan": {"lattice_angstrom": [[9.228, 5.328, 0.0], [-9.228, 5.328, 0.0], [0.0, 0.0, 44.786]], "sites_fractional": [["Si", 0.0033, 0.5008, 0.6129], ["Si", 0.1626, 0.834, 0.611], ["Si", 0.9997, 0.0002, 0.6117], ["Si", 0.1684, 0.3339, 0.6111], ["Si", 0.335, 0.6656, 0.6105], ["Si", 0.3329, 0.1671, 0.6135], ["Si", 0.5012, 0.5037, 0.6109], ["Si", 0.6679, 0.8348, 0.6104], ["Si", 0.5003, 0.0007, 0.6108], ["Si", 0.6714, 0.3371, 0.611], ["Si", 0.8335, 0.6667, 0.6096], ["Si", 0.828, 0.1629, 0.6122], ["C", 0.1678, 0.6682, 0.5981], ["C", 0.3325, 0.0005, 0.5982], ["C", 0.1673, 0.1666, 0.5982], ["C", 0.3331, 0.4994, 0.5968], ["C", 0.5007, 0.8341, 0.5972], ["C", 0.5008, 0.3345, 0.5987], ["C", 0.6673, 0.6682, 0.5967], ["C", 0.8343, 0.0011, 0.5975], ["C", 0.6661, 0.1674, 0.5975], ["C", 0.8373, 0.5016, 0.5972], ["C", 0.9989, 0.8348, 0.597], ["C", 0.9984, 0.3313, 0.5989], ["Si", 0.1666, 0.6668, 0.5558], ["Si", 0.3331, 0.0003, 0.5559], ["Si", 0.1669, 0.1665, 0.5559], ["Si", 0.3331, 0.4996, 0.5552], ["Si", 0.5, 0.8334, 0.5554], ["Si", 0.4997, 0.3332, 0.5561], ["Si", 0.6666, 0.6669, 0.5551], ["Si", 0.8338, 0.0004, 0.5556], ["Si", 0.6667, 0.1667, 0.5555], ["Si", 0.8343, 0.5001, 0.5555], ["Si", 0.9998, 0.8339, 0.5553], ["Si", 0.9992, 0.3327, 0.5562], ["C", 0.1667, 0.5, 0.5417], ["C", 0.3333, 0.8333, 0.5417], ["C", 0.1667, 1.0, 0.5417], ["C", 0.3333, 0.3333, 0.5417], ["C", 0.5, 0.6667, 0.5417], ["C", 0.5, 0.1667, 0.5417], ["C", 0.6667, 0.5, 0.5417], ["C", 0.8333, 0.8333, 0.5417], ["C", 0.6667, 1.0, 0.5417], ["C", 0.8333, 0.3333, 0.5417], ["C", 0.0, 0.6667, 0.5417], ["C", 0.0, 0.1667, 0.5417], ["Si", 0.1667, 0.5, 0.4994], ["Si", 0.3333, 0.8333, 0.4994], ["Si", 0.1667, 1.0, 0.4994], ["Si", 0.3333, 0.3333, 0.4994], ["Si", 0.5, 0.6667, 0.4994], ["Si", 0.5, 0.1667, 0.4994], ["Si", 0.6667, 0.5, 0.4994], ["Si", 0.8333, 0.8333, 0.4994], ["Si", 0.6667, 1.0, 0.4994], ["Si", 0.8333, 0.3333, 0.4994], ["Si", 0.0, 0.6667, 0.4994], ["Si", 0.0, 0.1667, 0.4994], ["C", 0.1667, 0.6667, 0.4854], ["C", 0.3333, 0.0, 0.4854], ["C", 0.1667, 0.1667, 0.4854], ["C", 0.3333, 0.5, 0.4854], ["C", 0.5, 0.8333, 0.4854], ["C", 0.5, 0.3333, 0.4854], ["C", 0.6667, 0.6667, 0.4854], ["C", 0.8333, 0.0, 0.4854], ["C", 0.6667, 0.1667, 0.4854], ["C", 0.8333, 0.5, 0.4854], ["C", 0.0, 0.8333, 0.4854], ["C", 0.0, 0.3333, 0.4854], ["Si", 0.1667, 0.6667, 0.4432], ["Si", 0.3333, 0.0, 0.4432], ["Si", 0.1667, 0.1667, 0.4432], ["Si", 0.3333, 0.5, 0.4432], ["Si", 0.5, 0.8333, 0.4432], ["Si", 0.5, 0.3333, 0.4432], ["Si", 0.6667, 0.6667, 0.4432], ["Si", 0.8333, 0.0, 0.4432], ["Si", 0.6667, 0.1667, 0.4432], ["Si", 0.8333, 0.5, 0.4432], ["Si", 0.0, 0.8333, 0.4432], ["Si", 0.0, 0.3333, 0.4432], ["C", 1.0, 0.5, 0.4293], ["C", 0.1667, 0.8333, 0.4293], ["C", 0.0, 0.0, 0.4293], ["C", 0.1667, 0.3333, 0.4293], ["C", 0.3333, 0.6667, 0.4293], ["C", 0.3333, 0.1667, 0.4293], ["C", 0.5, 0.5, 0.4293], ["C", 0.6667, 0.8333, 0.4293], ["C", 0.5, 1.0, 0.4293], ["C", 0.6667, 0.3333, 0.4293], ["C", 0.8333, 0.6667, 0.4293], ["C", 0.8333, 0.1667, 0.4293], ["Si", 1.0, 0.5, 0.387], ["Si", 0.1667, 0.8333, 0.387], ["Si", 0.0, 0.0, 0.387], ["Si", 0.1667, 0.3333, 0.387], ["Si", 0.3333, 0.6667, 0.387], ["Si", 0.3333, 0.1667, 0.387], ["Si", 0.5, 0.5, 0.387], ["Si", 0.6667, 0.8333, 0.387], ["Si", 0.5, 1.0, 0.387], ["Si", 0.6667, 0.3333, 0.387], ["Si", 0.8333, 0.6667, 0.387], ["Si", 0.8333, 0.1667, 0.387], ["C", 0.1667, 0.6667, 0.3729], ["C", 0.3333, 0.0, 0.3729], ["C", 0.1667, 0.1667, 0.3729], ["C", 0.3333, 0.5, 0.3729], ["C", 0.5, 0.8333, 0.3729], ["C", 0.5, 0.3333, 0.3729], ["C", 0.6667, 0.6667, 0.3729], ["C", 0.8333, 0.0, 0.3729], ["C", 0.6667, 0.1667, 0.3729], ["C", 0.8333, 0.5, 0.3729], ["C", 0.0, 0.8333, 0.3729], ["C", 0.0, 0.3333, 0.3729], ["H", 0.1667, 0.6667, 0.349], ["H", 0.3333, 0.0, 0.349], ["H", 0.1667, 0.1667, 0.349], ["H", 0.3333, 0.5, 0.349], ["H", 0.5, 0.8333, 0.349], ["H", 0.5, 0.3333, 0.349], ["H", 0.6667, 0.6667, 0.349], ["H", 0.8333, 0.0, 0.349], ["H", 0.6667, 0.1667, 0.349], ["H", 0.8333, 0.5, 0.349], ["H", 0.0, 0.8333, 0.349], ["H", 0.0, 0.3333, 0.349], ["Si", 0.0042, 0.4972, 0.9983], ["Si", 0.1649, 0.8274, 0.0002], ["Si", 0.9976, 0.0096, 0.0012], ["Si", 0.1753, 0.3373, 0.0011], ["Si", 0.3357, 0.6645, 0.9999], ["Si", 0.324, 0.1597, 0.0], ["Si", 0.4982, 0.4946, 0.9993], ["Si", 0.6678, 0.8351, 0.9999], ["Si", 0.495, 0.997, 0.0], ["Si", 0.6635, 0.3293, 0.9985], ["Si", 0.833, 0.6669, 0.0078], ["Si", 0.8299, 0.1648, 0.0014], ["C", 0.1661, 0.663, 0.014], ["C", 0.3292, 0.9957, 0.0142], ["C", 0.166, 0.1675, 0.0157], ["C", 0.3385, 0.5021, 0.0151], ["C", 0.5009, 0.8336, 0.014], ["C", 0.4971, 0.328, 0.0132], ["C", 0.6652, 0.6655, 0.014], ["C", 0.8297, 0.9994, 0.0154], ["C", 0.6633, 0.1654, 0.014], ["C", 0.834, 0.4983, 0.0126], ["C", 0.9999, 0.8367, 0.0134], ["C", 0.0007, 0.3317, 0.0138], ["Si", 0.167, 0.6656, 0.0559], ["Si", 0.333, 0.999, 0.056], ["Si", 0.1667, 0.1673, 0.0567], ["Si", 0.3343, 0.5001, 0.0564], ["Si", 0.5003, 0.8338, 0.0559], ["Si", 0.4986, 0.3314, 0.0555], ["Si", 0.6655, 0.6665, 0.0569], ["Si", 0.8325, 0.0003, 0.0567], ["Si", 0.6651, 0.1659, 0.056], ["Si", 0.8334, 0.4989, 0.0565], ["Si", 0.0006, 0.8347, 0.0568], ["Si", 0.0008, 0.3333, 0.0559], ["C", 0.1667, 0.5, 0.0702], ["C", 0.3333, 0.8333, 0.0702], ["C", 0.1667, 1.0, 0.0702], ["C", 0.3333, 0.3333, 0.0702], ["C", 0.5, 0.6667, 0.0702], ["C", 0.5, 0.1667, 0.0702], ["C", 0.6667, 0.5, 0.0702], ["C", 0.8333, 0.8333, 0.0702], ["C", 0.6667, 1.0, 0.0702], ["C", 0.8333, 0.3333, 0.0702], ["C", 0.0, 0.6667, 0.0702], ["C", 0.0, 0.1667, 0.0702], ["Si", 0.1667, 0.5, 0.1124], ["Si", 0.3333, 0.8333, 0.1124], ["Si", 0.1667, 1.0, 0.1124], ["Si", 0.3333, 0.3333, 0.1124], ["Si", 0.5, 0.6667, 0.1124], ["Si", 0.5, 0.1667, 0.1124], ["Si", 0.6667, 0.5, 0.1124], ["Si", 0.8333, 0.8333, 0.1124], ["Si", 0.6667, 1.0, 0.1124], ["Si", 0.8333, 0.3333, 0.1124], ["Si", 0.0, 0.6667, 0.1124], ["Si", 0.0, 0.1667, 0.1124], ["C", 0.1667, 0.6667, 0.1265], ["C", 0.3333, 0.0, 0.1265], ["C", 0.1667, 0.1667, 0.1265], ["C", 0.3333, 0.5, 0.1265], ["C", 0.5, 0.8333, 0.1265], ["C", 0.5, 0.3333, 0.1265], ["C", 0.6667, 0.6667, 0.1265], ["C", 0.8333, 0.0, 0.1265], ["C", 0.6667, 0.1667, 0.1265], ["C", 0.8333, 0.5, 0.1265], ["C", 0.0, 0.8333, 0.1265], ["C", 0.0, 0.3333, 0.1265], ["Si", 0.1667, 0.6667, 0.1687], ["Si", 0.3333, 0.0, 0.1687], ["Si", 0.1667, 0.1667, 0.1687], ["Si", 0.3333, 0.5, 0.1687], ["Si", 0.5, 0.8333, 0.1687], ["Si", 0.5, 0.3333, 0.1687], ["Si", 0.6667, 0.6667, 0.1687], ["Si", 0.8333, 0.0, 0.1687], ["Si", 0.6667, 0.1667, 0.1687], ["Si", 0.8333, 0.5, 0.1687], ["Si", 0.0, 0.8333, 0.1687], ["Si", 0.0, 0.3333, 0.1687], ["C", 1.0, 0.5, 0.1826], ["C", 0.1667, 0.8333, 0.1826], ["C", 0.0, 0.0, 0.1826], ["C", 0.1667, 0.3333, 0.1826], ["C", 0.3333, 0.6667, 0.1826], ["C", 0.3333, 0.1667, 0.1826], ["C", 0.5, 0.5, 0.1826], ["C", 0.6667, 0.8333, 0.1826], ["C", 0.5, 1.0, 0.1826], ["C", 0.6667, 0.3333, 0.1826], ["C", 0.8333, 0.6667, 0.1826], ["C", 0.8333, 0.1667, 0.1826], ["Si", 1.0, 0.5, 0.2249], ["Si", 0.1667, 0.8333, 0.2249], ["Si", 0.0, 0.0, 0.2249], ["Si", 0.1667, 0.3333, 0.2249], ["Si", 0.3333, 0.6667, 0.2249], ["Si", 0.3333, 0.1667, 0.2249], ["Si", 0.5, 0.5, 0.2249], ["Si", 0.6667, 0.8333, 0.2249], ["Si", 0.5, 1.0, 0.2249], ["Si", 0.6667, 0.3333, 0.2249], ["Si", 0.8333, 0.6667, 0.2249], ["Si", 0.8333, 0.1667, 0.2249], ["C", 0.1667, 0.6667, 0.239], ["C", 0.3333, 0.0, 0.239], ["C", 0.1667, 0.1667, 0.239], ["C", 0.3333, 0.5, 0.239], ["C", 0.5, 0.8333, 0.239], ["C", 0.5, 0.3333, 0.239], ["C", 0.6667, 0.6667, 0.239], ["C", 0.8333, 0.0, 0.239], ["C", 0.6667, 0.1667, 0.239], ["C", 0.8333, 0.5, 0.239], ["C", 0.0, 0.8333, 0.239], ["C", 0.0, 0.3333, 0.239], ["H", 0.1667, 0.6667, 0.2629], ["H", 0.3333, 0.0, 0.2629], ["H", 0.1667, 0.1667, 0.2629], ["H", 0.3333, 0.5, 0.2629], ["H", 0.5, 0.8333, 0.2629], ["H", 0.5, 0.3333, 0.2629], ["H", 0.6667, 0.6667, 0.2629], ["H", 0.8333, 0.0, 0.2629], ["H", 0.6667, 0.1667, 0.2629], ["H", 0.8333, 0.5, 0.2629], ["H", 0.0, 0.8333, 0.2629], ["H", 0.0, 0.3333, 0.2629], ["Sm", 0.3507, 0.9662, 0.7422], ["O", 0.7283, 0.3271, 0.7094], ["O", 0.2975, 0.9768, 0.9141], ["Sm", 0.5541, 0.8008, 0.8602], ["Sm", 0.8586, 0.5203, 0.68], ["Sm", 0.3099, 0.814, 0.6755], ["Sm", 0.3648, 0.0183, 0.8673], ["O", 0.1489, 0.8355, 0.6477], ["O", 0.4858, 0.9948, 0.963], ["O", 0.4584, 0.8656, 0.765], ["O", 0.4911, 0.6974, 0.8137], ["O", 0.6112, 0.7804, 0.7031], ["O", 0.0322, 0.1299, 0.8319], ["O", 0.209, 0.3921, 0.8614], ["O", 0.2653, 0.2343, 0.7932], ["O", 0.2995, 0.1402, 0.9643], ["Sm", 0.5195, 0.2131, 0.68], ["Sc", 0.1593, 0.1816, 0.8699], ["O", 0.0005, 0.4868, 0.9619], ["O", 0.3398, 0.6649, 0.9643], ["O", 0.8974, 0.3181, 0.9002], ["Sm", 0.47, 0.2235, 0.93], ["O", 0.3654, 0.2357, 0.8806], ["Sm", 0.0807, 0.9678, 0.8087], ["O", 0.8677, 0.7307, 0.9206], ["Sc", 0.8579, 0.1028, 0.8122], ["Sm", 0.9976, 0.1795, 0.6777], ["O", 0.1727, 0.8459, 0.7097], ["Sm", 0.3338, 0.496, 0.6804], ["O", 0.6879, 0.3439, 0.6473], ["Sm", 0.8337, 0.8892, 0.7338], ["O", 0.8735, 0.7573, 0.6999], ["O", 0.0464, 0.1091, 0.9058], ["O", 0.6842, 0.2646, 0.7762], ["Sm", 0.3138, 0.7567, 0.8061], ["O", 0.9433, 0.5, 0.7528], ["Sm", 0.8205, 0.2428, 0.7423], ["O", 0.3338, 0.1647, 0.65], ["O", 0.2878, 0.9638, 0.7955], ["Sm", 0.4719, 0.6794, 0.7468], ["O", 0.4149, 0.2028, 0.7412], ["O", 0.6764, 0.8357, 0.9636], ["Sc", 0.7385, 0.2185, 0.8643], ["O", 0.6777, 0.6657, 0.7558], ["Sm", 0.5767, 0.4217, 0.861], ["Sm", 0.0661, 0.4906, 0.867], ["Sc", 0.6494, 0.9704, 0.6782], ["O", 0.01, 0.504, 0.6493], ["O", 0.0006, 0.0017, 0.6487], ["Sm", 0.6495, 0.0069, 0.9331], ["O", 0.8314, 0.667, 0.646], ["O", 0.6715, 0.3304, 0.962], ["O", 0.5037, 0.0004, 0.6478], ["O", 0.8222, 0.477, 0.8607], ["Sm", 0.0834, 0.945, 0.9331], ["O", 0.1032, 0.5649, 0.8192], ["O", 0.5176, 0.7867, 0.9099], ["O", 0.1252, 0.9604, 0.8579], ["O", 0.81, 0.1418, 0.6491], ["Sm", 0.6165, 0.4373, 0.7396], ["O", 0.3446, 0.8018, 0.8557], ["Sm", 0.7019, 0.6975, 0.8056], ["O", 0.3989, 0.4473, 0.7274], ["Sm", 0.1622, 0.3727, 0.8102], ["Sm", 0.8505, 0.4872, 0.926], ["O", 0.6252, 0.4867, 0.6926], ["O", 0.1481, 0.8127, 0.9641], ["Sm", 0.864, 0.4729, 0.8044], ["Sc", 0.1293, 0.5278, 0.7379], ["O", 0.0703, 0.6514, 0.9001], ["O", 0.9005, 0.2996, 0.831], ["O", 0.3394, 0.661, 0.647], ["Sc", 0.6825, 0.6797, 0.6728], ["Sm", 0.019, 0.2547, 0.9372], ["O", 0.5051, 0.5243, 0.6471], ["O", 0.5883, 0.1261, 0.8988], ["O", 0.295, 0.6527, 0.7109], ["O", 0.9877, 0.235, 0.7752], ["O", 0.0693, 0.0568, 0.7127], ["Sm", 0.625, 0.6568, 0.9289], ["O", 0.8205, 0.1587, 0.9649], ["O", 0.803, 0.0637, 0.7103], ["O", 0.4981, 0.0034, 0.703], ["Sm", 0.9259, 0.7268, 0.8695], ["O", 0.1754, 0.3375, 0.6479], ["O", 0.8591, 0.9334, 0.7867], ["Sm", 0.473, 0.2123, 0.7964], ["O", 0.2533, 0.5385, 0.771], ["O", 0.9254, 0.7236, 0.8171], ["Sc", 0.0605, 0.9039, 0.6817], ["O", 0.0911, 0.353, 0.7144], ["O", 0.1986, 0.3509, 0.9656], ["Sm", 0.2773, 0.763, 0.9296], ["O", 0.5616, 0.2073, 0.842], ["O", 0.687, 0.6794, 0.8615], ["O", 0.6261, 0.4502, 0.9094], ["O", 0.7104, 0.025, 0.847], ["O", 0.516, 0.496, 0.9636], ["Sm", 0.2108, 0.2502, 0.7447], ["O", 0.6227, 0.4578, 0.8064], ["O", 0.6702, 0.8376, 0.6471], ["O", 0.9932, 0.031, 0.9656]]}, "definitions": "The barrier for holes is the channel's valence edge less the insulator's, and that for electrons is the insulator's conduction edge less the channel's. By our own rule, the glass's valence edge passes over one filled level for every 20 anions, which in oxides usually puts it 0.2 to 0.7 eV under the highest, and with nitrogen can put it further. Its conduction edge passes over up to as many empty levels that are spread over fewer than ten atoms.", "notes_on_the_results": {"caveats": ["Half or more of this design's stacks partly crystallised, so its mean barriers aren't those of a wholly amorphous insulator."]}, "run_times": ["r²SCAN and HSE06 on the channel's crystal in our DFT code (8 atoms): 8 s on 16 vCPUs (Intel Xeon).", "melt, quench and vibrations of the glass with PET-MAD, 6 runs (100 atoms): 2,267 to 2,489 s each on 4 vCPUs (AMD EPYC).", "r²SCAN relaxation of the glass in our DFT code, 6 runs (100 atoms): 123 to 608 s each on 16 vCPUs (AMD EPYC, Intel Xeon).", "levels of the glass in our DFT code, once with HSE06 and twice with dielectric-dependent PBE0, 6 runs (100 atoms): 244 to 701 s each on 16 vCPUs (AMD EPYC, Intel Xeon).", "melt and quench of the insulator on the channel with PET-MAD, 10 runs (270 atoms): 1,084 to 4,039 s each on 16 vCPUs (AMD EPYC).", "r²SCAN relaxation of the stack in our DFT code, 10 runs (366 atoms): 302 to 954 s each on 16 vCPUs (AMD EPYC, Intel Xeon)."]}